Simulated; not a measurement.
{"formula": "Li2Pt3B", "space_group": "P4_332", "property": "electric field gradients and quadrupole couplings", "method": {"name": "r²SCAN", "program": "dft", "known_error": "These runs use's own PAW data, which differ from the ground state's."}, "notes": ["The gradients are for atoms at rest. Vzz is the tensor's principal value of largest size. A coupling is the size of eQVzz/h, for the isotope's tabulated quadrupole moment Q (Stone, IAEA, INDC(NDS)-0833, 2021).", "Spin–orbit coupling is left out, which can move the gradients at and beside Pt. In our tests it moved some heavy elements' by next to nothing, and Bi's in Bi₂Se₃ by over half.", "We haven't compared a gradient at Pt with measurement, so the known error doesn't cover it."], "caution": "Some of these results are doubtful; see the notes after them.", "values": {"sites": {"Li": {"Vzz_1e21_V_per_m2": -0.1, "asymmetry": 0.0, "isotope": "7Li", "quadrupole_coupling_size_MHz": 0.093, "highest_NQR_line_MHz": 0.047}, "Pt": {"Vzz_1e21_V_per_m2": -28.3, "asymmetry": 0.5, "Vzz_axis": "at 20° to its shortest bond (to B)"}, "B": {"Vzz_1e21_V_per_m2": -0.72, "asymmetry": 0.0, "isotope": "11B", "quadrupole_coupling_size_MHz": 0.707, "highest_NQR_line_MHz": 0.354}}}, "structure": {"cell": {"a": 6.788}, "sites": [["Li", "8c", 0.4466, 0.4466, 0.4466], ["Pt", "12d", 0.125, 0.688, 0.562], ["B", "4a", 0.125, 0.125, 0.125]], "relaxed_in": "r²SCAN", "starting_structure": "a measured one from the Crystallography Open Database"}, "ground_state": {"method": "r²SCAN", "program": "dft", "energy_above_hull_meV_per_atom": 0, "magnetic_order": "none"}, "notes_on_the_results": {"notes": ["By Löwdin's projections in the DFT code, Pt's d orbitals hold 9.06 electrons, and dxy + dx²−y² − (dxz + dyz)/2 − dz² is +0.33, with z along the axis of Vzz. These counts move charge from anions to cations, so they compare only between sites with like neighbours, and to about 0.03 electron. A positive imbalance makes Vzz more positive, but uneven p orbitals, which aren't counted, often outweigh it.", "The gradient at Pt is what is left of large parts that cancel.", "At Li and B, a coarser mesh of k-points may change the gradient by up to a quarter, or by 0.04 × 10²¹ V/m² where it is small."]}, "run_times": {"this_property": ["r²SCAN single point with electric field gradients (24 atoms, 686 k-points): 60 s on 4 vCPUs (Intel Xeon).", "r²SCAN single point with electric field gradients on a coarser k-mesh as a check (24 atoms, 500 k-points): 21 s on 4 vCPUs (AMD EPYC).", "r²SCAN single point (24 atoms, 500 k-points): 22 s on 16 vCPUs (AMD EPYC).", "Together these used 11 vCPU-minutes."]}}